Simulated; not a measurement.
{"formula": "La6MgAg", "space_group": "I4/mmm", "property": "electric field gradients and quadrupole couplings", "method": {"name": "r²SCAN", "program": "dft", "known_error": "These runs use the DFT code's usual PAW data, as the ground state did."}, "notes": ["The gradients are for atoms at rest. Vzz is the tensor's principal value of largest size. A coupling is the size of eQVzz/h, for the isotope's tabulated quadrupole moment Q (Stone, IAEA, INDC(NDS)-0833, 2021). A site's number counts its element's sites in the structure's order.", "The gradients are those of the magnetic state, whose order, uneven filling of the orbitals or slight distortion can give a site a gradient or an asymmetry that the structure's symmetry forbids. Where it makes a site's atoms differ, the largest is given. An NQR line leaves out the hyperfine field of that order, which would split it.", "The remaining notes are on the crystal's structure and ground state.", "r²SCAN can give a metal moments that are too large, or that the real one lacks, and can choose the wrong order."], "caution": "Some of these results are doubtful; see the notes after them.", "structure": {"cell": {"a": 5.465, "c": 18.31}, "sites": [["La", "4e", 0, 0, 0.2483], ["La", "8g", 0, 0.5, 0.1086], ["Mg", "2a", 0, 0, 0], ["Ag", "2b", 0, 0, 0.5]], "relaxed_in": "r²SCAN", "starting_structure": "a calculated one from the Alexandria database"}, "values": {"sites": {"La1": {"Vzz_1e21_V_per_m2": 2.16, "asymmetry": 0.0, "Vzz_axis": "along c", "isotope": "139La", "quadrupole_coupling_size_MHz": 10.8, "highest_NQR_line_MHz": 2.31}, "La2": {"Vzz_1e21_V_per_m2": -2.25, "asymmetry": 0.17, "Vzz_axis": "at right angles to c", "isotope": "139La", "quadrupole_coupling_size_MHz": 11.2, "highest_NQR_line_MHz": 2.4}, "Mg": {"Vzz_1e21_V_per_m2": -0.69, "asymmetry": 0.0, "isotope": "25Mg", "quadrupole_coupling_size_MHz": 3.3, "highest_NQR_line_MHz": 0.991}, "Ag": {"Vzz_1e21_V_per_m2": -1.37, "asymmetry": 0.0}}}, "ground_state": {"method": "r²SCAN", "program": "dft", "energy_above_hull_meV_per_atom": null, "magnetic_order": "antiferromagnetic"}, "notes_on_the_results": {"notes": ["At Mg and Ag, a coarser mesh of k-points may change the gradient by up to a quarter, or by 0.04 × 10²¹ V/m² where it is small.", "The remaining notes are on the crystal's structure and ground state.", "We don't give the energy above the hull, which is in doubt."]}, "run_times": {"this_property": ["r²SCAN single point with electric field gradients (16 atoms, 392 k-points, spin-polarised): 2.5 min on 16 vCPUs (Intel Xeon).", "r²SCAN single point with electric field gradients on a coarser k-mesh as a check (16 atoms, 243 k-points, spin-polarised): 3.5 min on 4 vCPUs (Intel Xeon).", "Together these used 53 vCPU-minutes."]}}